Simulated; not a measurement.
{"formula": "CsB3O5", "space_group": "P2_12_12_1", "property": "Seebeck coefficient against doping and temperature", "of": {"carriers": "holes"}, "method": {"name": "Boltzmann equation at a constant relaxation time, on HSE06's bands with spin–orbit coupling, as our own script fitted them to its levels and r²SCAN's", "program": "The DFT code and BoltzTraP2 26.3.1", "known_error": "In our only tests with gaps over 1 eV in r²SCAN, on three oxides and TiCoSb, whose gaps reach 2.2 eV, it fell short of all 14 measured coefficients, typically by a third. Our checks add no k-points between the lines that a note describes, so a value can occasionally be off by several times what they show, above all where many bands cross near an edge, as in a supercell."}, "notes": ["Each mass is that of one parabolic band with as many holes and the same conductivity or Seebeck coefficient.", "The values without an axis are for grains of all orientations side by side.", "While one sign of carrier conducts, the coefficient depends on how the relaxation time changes with energy, and not on its length. The second set of values has scattering in proportion to the density of states, which in doped crystals missed measurements by more, nearly always falling short, and sometimes had the wrong sign.", "Doping only moves the Fermi level in the static crystal's bands, which is crude at 10²¹ per cm³. Phonon drag and polarons are left out, and whether the crystal can be so doped or so heated isn't calculated.", "The remaining notes are on the crystal's structure and ground state.", "The gap in r²SCAN is typically 20 to 30% too narrow, by our tests."], "caution": "Some of these results are doubtful; see the notes after them.", "structure": {"cell": {"a": 6.047, "b": 8.48, "c": 9.599}, "sites": [["Cs", "4a", 0.0072, 0.2359, 0.1326], ["B", "4a", 0.0306, 0.9255, 0.8038], ["B", "4a", 0.071, 0.1472, 0.6445], ["B", "4a", 0.2364, 0.6275, 0.033], ["O", "4a", 0.0447, 0.7697, 0.7745], ["O", "4a", 0.0891, 0.5619, 0.944], ["O", "4a", 0.1277, 0.4804, 0.6026], ["O", "4a", 0.1682, 0.03, 0.7387], ["O", "4a", 0.2502, 0.2159, 0.5608]], "relaxed_in": "r²SCAN", "starting_structure": "a measured one from the Crystallography Open Database"}, "values": {"net_doping_per_cm3": [1e+18, 1e+19, 1e+20, 1e+21], "seebeck_coefficient_microvolt_per_K": {"300 K": [760, 562, 364, 170], "600 K": [820, 621, 423, 225], "900 K": [846, 648, 449, 250]}, "seebeck_coefficient_with_scattering_by_density_of_states_microvolt_per_K": {"300 K": [718, 520, 324, 144], "600 K": [809, 611, 413, 220], "900 K": [845, 646, 448, 251]}, "seebeck_coefficient_by_axis_microvolt_per_K": {"a": {"300 K": [770, 572, 373, 174], "600 K": [806, 608, 409, 207], "900 K": [826, 628, 429, 228]}, "b": {"300 K": [764, 566, 368, 178], "600 K": [842, 644, 445, 250], "900 K": [866, 667, 469, 269]}, "c": {"300 K": [731, 532, 335, 146], "600 K": [824, 626, 428, 236], "900 K": [862, 664, 466, 269]}}, "conductivity_over_relaxation_time_1e18_per_ohm_m_s": {"300 K": [0.0026, 0.026, 0.26, 2.3], "600 K": [0.0018, 0.018, 0.18, 1.7], "900 K": [0.0014, 0.014, 0.14, 1.3]}, "conductivity_over_relaxation_time_by_axis_1e18_per_ohm_m_s": {"a": {"300 K": [0.0042, 0.042, 0.42, 3.9], "600 K": [0.0028, 0.028, 0.28, 2.6], "900 K": [0.002, 0.02, 0.2, 1.9]}, "b": {"300 K": [0.002, 0.02, 0.2, 1.8], "600 K": [0.0015, 0.015, 0.15, 1.5], "900 K": [0.0013, 0.013, 0.13, 1.3]}, "c": {"300 K": [0.0017, 0.017, 0.16, 1.3], "600 K": [0.001, 0.01, 0.099, 0.91], "900 K": [0.00082, 0.0082, 0.081, 0.78]}}, "fermi_level_below_the_valence_band_top_eV": {"300 K": [-0.17, -0.11, -0.05, 0.02], "600 K": [-0.4, -0.28, -0.16, -0.03], "900 K": [-0.64, -0.46, -0.28, -0.1]}, "conductivity_mass_in_electron_masses": {"300 K": [11, 11, 11, 12], "600 K": [16, 16, 16, 17], "900 K": [20, 20, 21, 22]}, "seebeck_mass_in_electron_masses": {"300 K": [7.9, 7.9, 7.9, 7.4], "600 K": [6.3, 6.3, 6.2, 5.9], "900 K": [5.1, 5.1, 5.1, 4.9]}, "highest_power_factor_over_relaxation_time_1e10_W_per_m_K2_s": {"300 K": 6.8, "600 K": 8.4, "900 K": 8.2}, "doping_at_that_power_factor_per_cm3": {"300 K": 9e+20, "600 K": 1e+21, "900 K": 1e+21}, "seebeck_coefficient_at_that_power_factor_microvolt_per_K": {"300 K": 182, "600 K": 225, "900 K": 250}, "gap_of_these_bands_eV": 7.2}, "ground_state": {"method": "r²SCAN", "program": "dft", "energy_above_hull_meV_per_atom": 0, "magnetic_order": "none"}, "notes_on_the_results": {"notes": ["The holes are so heavy that they may hop rather than move in bands, which the calculation assumes.", "The bands are r²SCAN's, corrected by a fit to HSE06's own levels at 36 k-points. Near the edges the fit misses a point that is left out of it by about 7 meV, on average.", "The bands have a gap of 7.20 eV, against a gap of 6.13 eV in r²SCAN with spin–orbit coupling.", "Within 0.3 eV of their top, the valence bands have maxima at the zone-boundary point k = (0, 0.5, 0) (one valley, shared by 2 bands), at Γ (one valley, in one spin–orbit branch, 0.09 eV lower), at the zone-boundary point k = (0, 0, 0.5) (one valley, 0.10 eV lower), at a point near k = (0, 0.31, 0) (2 valleys, in one spin–orbit branch, 0.29 eV lower) and further off at other points. Here k is in the reciprocal axes of the conventional cell. Valleys with a barrier of under 15 meV between them count as one. Where the coupling parts the spins, a valley that is named for a point may lie beside it. Where two bands cross, the interpolation can make the crossing look like a valley.", "The sums count the calculated bands' states within 1.2 eV of the band edges, with BoltzTraP2's limit on the Fermi function's argument (fd._FD_XMAX) set to 60. For the second set, our script finds the mean squared velocity at each energy in bins of 0.005 meV, on up to eight randomly shifted k-meshes.", "BoltzTraP2 interpolated the bands from 414 k-points that symmetry leaves distinct, and misses further points near the edges by about 1 meV. The crystal's lattice planes lie up to 9.6 Å apart, so each k-point near a band edge was put on a line of 16 across the zone, at right angles to those planes. As a check, the sums were repeated with lines of half as many, and with a Fourier series that is smoother from one line to the next, each time with other random shifts. That changes the given tables of Seebeck coefficients and conductivities by 2% or less, with a coefficient's size taken as at least 86 μV/K and at most 500.", "The highest power factor is sought among the dopings of 10¹⁷ to 10²¹ per cm³ that give the coefficient the carriers' own sign, and leave the Fermi level within 0.5 eV of the gap. At 600 and 900 K it is still rising at one of those limits."]}, "run_times": {"this_property": ["r²SCAN+SOC single point with band energies, 5 runs (36 atoms, 24 k-points): from 15 s (bands at 4 k-points) to 2.1 min (bands at 55 k-points) on 16 vCPUs, summing to 4.7 min.", "Gaussian-process model of a hybrid's correction to the bands, 3 runs: 1 to 2 s each on 4 vCPUs (AMD EPYC), summing to 5 s.", "HSE06+SOC single point with band energies, 5 runs (36 atoms, 12 k-points, bands at 6 k-points, light settings): 3.1 to 6.3 min each on 32 vCPUs (Intel Xeon), summing to 24 min.", "r²SCAN+SOC single point with band energies, 5 runs (36 atoms, 24 k-points): from 2.6 min to 4.8 min (both of those: bands at 67 k-points) on 16 vCPUs (Intel Xeon), summing to 19 min.", "BoltzTraP2, band interpolation and Boltzmann transport, 3 runs (36 atoms, 42 bands): from 33 s (220 irreducible k-points) to 46 s (414 irreducible k-points) on 4 vCPUs (AMD EPYC), summing to 1.9 min.", "BoltzTraP2, band interpolation and search for valleys (36 atoms, 42 bands, 86 irreducible k-points): 3 s on 4 vCPUs (AMD EPYC).", "Together these used 19 vCPU-hours."]}}